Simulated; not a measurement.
{"film": "amorphous In–Ga–Zn oxide (In:Ga:Zn = 1:1:4)", "defect": "two H in an oxygen vacancy", "method": "Plane-wave PAW DFT in VASP 6.6.1, with the potentials In_d, Ga_d_GW, Zn, O and H, at 450 eV, in a periodic amorphous cell of about 72 metal atoms, made self-consistent at the one k-point (¼, ¼, ¼). Each run begins with a rough one in PBEsol, which in a charged cell gives a BRMIX warning, as it starts from neutral atoms. Every run is a single point at a structure that r²SCAN relaxed in our DFT code, in a cell that a learned potential had quenched. A defect's structure is a minimum from a search about one site. It needn't be the lowest there, nor its charge the stable one. The cell has one defect for about 100 O, and a uniform background cancels any charge. Its O are matched to the perfect film's by the least movement, which also names any vacant site, and a distance from the defect is from the nearest of that site and its H. r²SCAN and LAK are meta-GGAs, and HSE06 is a screened hybrid. A quadrupole coupling, as NMR sees it, is C_Q = eQV_zz/h, where V_zz is the largest principal value in size of the electric field gradient at the nucleus, with the atoms at rest and no spin. η is that tensor's asymmetry, from 0 to 1, and near 1 the sign of C_Q means little. Q is 2.85783 for ²H, −25.58 for ¹⁷O, 772 for ¹¹⁵In, 107 for ⁷¹Ga and 122 for ⁶⁷Zn, in mb (Pyykkö, Mol. Phys. 116, 1328, 2018), the last good to 8%. The cores are frozen, so their polarisation is left out. The atoms described are any H, any hydroxyl's O, the nearest metal to any H on metal and, where electrons are trapped, the nearby metal or pair of metals whose spheres gain most s electrons in r²SCAN. Beside an H, those must also match the metals that hold the electrons in our DFT code. If that leaves no O or no metal, the most changed one is added, which is that within 4 Å whose 1s level the defect moves most, up or down. In, Ga and Zn count as bonded to O within 2.65, 2.35 and 2.5 Å, and to H within 2.45, 2.2 and 2.25, and H to O within 1.3.", "film's_making": "The film is modelled by 6 cubic, periodic and stoichiometric cells of 156 atoms, with no surface and no hydrogen of their own. A learned potential cooled each from a melt, at 10 K/ps from 1,900 to 700 K, at no pressure. 2 more of this film's cells were dropped for beginning to crystallise. r²SCAN relaxed the cells to zero pressure, though a cube keeps a shear stress of about 1 GPa, and aged them: it put a vacancy (neutral, and +2) or a proton at each O, or a hydride beside each metal atom, relaxed, undid that and relaxed again, and kept any form that was over 0.04 eV lower with no O–O or metal–metal bond. A wider search can still find lower ones. A sputtered or ALD film isn't made so, and its structure may differ.", "known_errors": "Against PySCF's r²SCAN with all electrons in 11 small molecules, the gradients at In, Ga and Zn were on average 10 to 12% too small with the usual potentials, and 2 to 4% with semicore ones, which free the next s and p shells. With either they were about 4% too small at O, and 3% too large at H. In four cells of amorphous InGaZnO₄, semicore potentials raised In's by 10%, Ga's by 9% and Zn's by 4%. No value here is corrected for that. In five defects' cells with the usual potentials, a cutoff of 600 eV or four k-points moved an element's in r²SCAN by under 1% on average. No larger cell was tried, and no second code has repeated a film.", "lab_check": "Against seven measured couplings of Zn, Ga and O in crystalline oxides and hydroxides, r²SCAN's median miss was 20%, which misses our bar of 15%, LAK's 20% and HSE06's 18%. r²SCAN's were 20 to 26% too small at three Ga, 43% at the one Zn, and up to 17% too large at three O. With semicore potentials, which we tried afterwards, its median miss was 18%. We found none at In or H, or in a film.", "series": "Quadrupole couplings: pairs of H in oxygen vacancies in amorphous In–Ga–Zn oxide (In:Ga:Zn = 1:1:4)", "cell": {"name": "cell 6, site 118", "atoms_with_no_defect": "In12 Ga12 Zn48 O84", "side_Å": 12.51, "film's_density_g/cm³": 5.7}, "charge": "+2", "hydrogen_is": "one H on metal and a hydroxyl", "metals_about_the_vacant_site_in_the_perfect_film": "In2Zn2", "atoms_within_4_Å_of_the_defect_or_described_below,_by_their_numbers_in_this_cell,_xyz_in_Å": "the vacant site: 0.44 -0.47 0.01; H 155: 0.00 0.00 0.00; H 156: 1.83 -1.67 -2.14; O 143: 2.24 -1.24 -1.35; O 153: 1.24 -2.38 -3.59; Zn 53: -1.66 -0.44 -0.48; In 10: 1.32 0.80 -1.14; Zn 46: -0.04 -0.11 2.00; O 144: -1.13 -1.70 1.46; Zn 55: 1.61 -0.60 -4.38; Zn 58: 2.44 -3.87 -3.37; O 81: -1.10 1.50 1.90; O 84: 0.54 -3.48 -0.64; In 2: 2.54 -2.94 0.13; Ga 18: -0.51 -2.65 -3.26; Zn 51: 4.15 -0.48 -1.10; O 86: 1.00 0.80 -3.20; O 107: 0.16 2.64 -1.04; O 110: 2.98 0.95 0.15; O 128: -1.42 -1.50 -2.12; O 138: -2.14 1.04 -1.80; O 104: 2.98 -4.41 -1.45; Zn 34: -0.96 2.87 0.52; Ga 14: -0.27 -3.29 1.00; Zn 62: 3.15 -0.14 1.77; O 89: 1.57 0.30 3.03; O 115: 1.33 -3.03 1.92; O 88: 4.06 -1.57 0.58; O 126: 3.43 -0.44 -5.06; O 148: 4.34 -3.64 -3.92; O 116: 4.48 0.84 -2.40; Zn 36: 1.15 -5.18 -1.32; O 99: -3.61 -1.09 -0.35", "nuclei": [{"nucleus": "²H of atom 155", "is": "an H on metal", "neighbours_(and_how_many_O_each_metal_has)": "Zn at 1.78 Å (4 O), In at 1.92 Å (4 O), Zn at 2.00 Å (3 O); nearest O at 2.51 and 2.66 Å", "C_Q_MHz": {"r²SCAN": 0.04, "LAK": 0.041, "HSE06": -0.041}, "η": {"r²SCAN": 0.96, "LAK": 0.95, "HSE06": 1.0}}, {"nucleus": "²H of atom 156", "is": "a hydroxyl's H", "neighbours_(and_how_many_O_each_metal_has)": "nearest O at 0.984 and 1.71 Å; its O has Zn at 2.07 Å (5 O), In at 2.25 Å (4 O), In at 2.27 Å (6 O)", "C_Q_MHz": {"r²SCAN": 0.229, "LAK": 0.228, "HSE06": 0.23}, "η": {"r²SCAN": 0.06, "LAK": 0.06, "HSE06": 0.06}}, {"nucleus": "¹⁷O of atom 143", "is": "a hydroxyl's O", "neighbours_(and_how_many_O_each_metal_has)": "Zn at 2.07 Å (5 O), In at 2.25 Å (4 O), In at 2.27 Å (6 O); H at 0.984 Å", "from_the_defect_Å": 0.98, "in_the_perfect_film": "Zn at 1.97 Å (4 O), Zn at 1.98 Å (5 O), In at 2.10 Å (6 O), In at 2.27 Å (5 O)", "moved_from_there_Å": 0.65, "in_the_perfect_film_in_r²SCAN": {"C_Q_MHz": -2.27, "η": 0.34}, "C_Q_MHz": {"r²SCAN": -4.52, "LAK": -4.75, "HSE06": -4.59}, "η": {"r²SCAN": 0.6, "LAK": 0.5, "HSE06": 0.65}}, {"nucleus": "⁶⁷Zn of atom 53", "is": "the nearest metal to an H on metal", "neighbours": "O at 1.97, 2.04, 2.06 and 2.37 Å; H at 1.78 Å; nearest metal Zn at 2.98 Å", "from_the_defect_Å": 1.78, "in_the_perfect_film": "O at 1.97, 1.98, 2.07, 2.15 and 2.48 Å; nearest metal Zn at 2.89 Å", "moved_from_there_Å": 0.24, "in_the_perfect_film_in_r²SCAN": {"C_Q_MHz": -18.1, "η": 0.18}, "C_Q_MHz": {"r²SCAN": 8.0, "LAK": 8.4, "HSE06": 8.4}, "η": {"r²SCAN": 0.78, "LAK": 0.8, "HSE06": 0.79}}], "other_atoms_within_4_Å": {"columns": "the atom (and its neighbours), its distance from the defect in Å, C_Q in MHz in the perfect film in r²SCAN, the same here in r²SCAN, LAK and HSE06, and η here in r²SCAN", "rows": ["O 153 (GaZn2) 1.71 4.80 4.77 4.51 4.91 0.41", "In 10 (4 O and 1 H, was 5 O) 1.92 -174 189 184 201 0.95", "Zn 46 (3 O and 1 H, was 4 O) 2.00 14.9 37.7 38.3 38.0 0.16", "O 144 (GaZn3) 2.47 3.35 2.97 2.82 3.09 0.85", "Zn 55 (4 O) 2.49 13.6 18.9 19.3 19.4 0.59", "Zn 58 (5 O) 2.59 21.1 17.6 18.0 17.7 0.54", "O 81 (GaZn2) 2.66 4.74 4.57 4.23 4.82 0.05", "O 84 (InGaZn) 2.69 2.83 -2.98 -2.80 -3.05 0.74", "In 2 (6 O) 2.70 358 228 225 243 0.92", "Ga 18 (4 O) 2.78 -28.9 -27.5 -27.6 -28.9 0.41", "Zn 51 (5 O) 2.80 22.1 -31.1 -31.8 -32.4 0.87", "O 86 (InZn2, was In2Zn2) 2.81 2.17 3.79 3.52 3.96 0.79", "O 107 (In2Zn2) 2.84 1.97 2.10 2.05 2.15 0.65", "O 110 (In2Zn2) 2.91 -2.63 3.33 3.19 3.49 0.83", "O 128 (In2GaZn) 2.96 -2.24 -2.39 -2.28 -2.42 0.21", "O 138 (In2Zn2) 2.98 -3.27 -3.64 -3.51 -3.75 0.64", "O 104 (InGaZn2) 3.05 -3.30 3.23 3.06 3.39 0.25", "Zn 34 (4 O) 3.07 17.9 15.7 16.0 16.0 0.66", "Ga 14 (4 O) 3.07 15.1 13.9 13.8 14.4 0.50", "Zn 62 (4 O) 3.24 34.7 39.2 40.0 39.4 0.42", "O 89 (In2Zn2) 3.31 -2.45 -2.16 -2.02 -2.27 0.30", "O 115 (InGaZn) 3.31 3.75 2.53 2.33 2.65 0.16", "O 88 (InZn3) 3.52 3.16 2.50 2.45 2.55 0.28", "O 126 (InGaZn2) 3.54 1.42 1.94 1.72 2.07 0.77", "O 148 (InGaZn2) 3.65 2.25 2.08 1.97 2.20 0.75", "O 116 (GaZn2) 3.65 4.84 5.13 4.82 5.30 0.44", "Zn 36 (4 O) 3.68 -16.6 17.1 17.5 17.8 0.86", "O 99 (InGaZn2) 3.79 3.01 3.15 2.98 3.26 0.60"]}, "run_times": ["r²SCAN ground state, with core levels and field gradients, in VASP, 2 runs (156 to 157 atoms): 488 to 728 s each on 16 vCPUs (Intel Xeon).", "LAK ground state, with core levels and field gradients, in VASP (157 atoms): 452 s on 16 vCPUs (AMD EPYC).", "HSE06 ground state, with core levels and field gradients, in VASP (157 atoms): 2,776 s on 16 vCPUs (Intel Xeon)."]}